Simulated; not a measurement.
{"formula": "VSBr", "space_group": "P2_1/m", "property": "band gap", "method": {"name": "HSE06, without phonons or spin–orbit coupling", "program": "dft", "known_error": "In our tests on 44 magnetic insulators of 3d metals, HSE06 missed the measured gap, mostly an edge of absorption, by 0.7 eV on average, and was usually too wide."}, "notes": ["The least direct gap is taken within one spin.", "HSE06's band edges were sought on its k-mesh, at points where the ground state's bands lie at or near their edges, and where its own levels pointed to a narrower gap. So a place that symmetry doesn't fix is usually taken from those bands, and is only rough.", "HSE06 can hold up moments and open a false gap in a compound that is really a metal, as many with one d electron or a mixed valence are.", "Coordinates of k are in the reciprocal axes of the conventional cell.", "The remaining notes are on the crystal's structure and ground state.", "r²SCAN+rVV10 can choose the wrong magnetic order, or give one to a crystal that really has none."], "caution": "The crystal's structure or ground state is in some doubt; see the notes after the results.", "structure": {"cell": {"a": 6.06, "b": 3.544, "c": 6.403, "beta": 108.48}, "sites": [["V", "2e", 0.1998, 0.25, 0.4954], ["S", "2e", 0.9943, 0.25, 0.7377], ["Br", "2e", 0.503, 0.25, 0.2661]], "relaxed_in": "r²SCAN+rVV10", "starting_structure": "a calculated one from the Alexandria database"}, "values": {"band_gap_eV": 1.23, "gap_type": "indirect", "valence_top_at": "zone-boundary point k = (0.5, 0, −0.5)", "conduction_bottom_at": "near k = (0.33, 0, 0)", "least_direct_gap_eV": 1.51, "least_direct_gap_at": "zone-boundary point k = (0, 0, 0.5)"}, "ground_state": {"method": "r²SCAN+rVV10", "program": "dft", "energy_above_hull_meV_per_atom": 6, "band_gap_eV": 0.51, "magnetic_order": "ferromagnetic", "kind_of_order_is_decided_in_this_method": false}, "notes_on_the_results": {"notes": ["Both edges belong to the majority spin.", "The remaining notes are on the crystal's structure and ground state.", "The magnetic order is undecided, since the lowest states are too close to rank with confidence.", "The gap depends on the order: in r²SCAN+rVV10 and on the same k-points, another state, with opposed spins and no net moment, has a gap that is 0.16 eV wider."]}, "run_times": {"this_property": ["HSE06 single point with band energies (6 atoms, 54 k-points, bands at 9 k-points, spin-polarised): 20 s on 16 vCPUs (Intel Xeon)."]}}